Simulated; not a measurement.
{"formula": "K3Hg(NO2)4(NO3)", "space_group": "Pnma", "property": "orbital make-up of the electronic states", "method": {"name": "r²SCAN, with Löwdin's projections of the states", "program": "our DFT code", "known_error": "In our tests on 61 crystals, our DFT code and VASP agreed within 0.05 eV on a centre and 1 point on a share nine times in ten, but another choice of orbitals often changes a share by 10 to 60% of itself, and typically moves a centre by 0.1 eV, or by 0.3 for an early metal's d and 0.7 for a metal's p."}, "notes": ["Our DFT code projects the states on free atoms' orbitals, made orthogonal by Löwdin's method, and our own script averages over energy, so counts and shares are approximate.", "A shell's centre is the mean energy of the middle 80% of its filled states, over all its element's atoms, and its marks are the means around their 10% and 90% points. Its count includes its share of the bonds, so a formally empty shell has one too.", "What a shell has below the lowest energy that is counted, as in the 2s bands of N, O and F, is left out, so its count can be short.", "Energies are from the valence-band top, and states are counted down to −12 eV, or −17 for K 3p and Hg 5d. A shell may have gaps between its marks, so its centre is a mean and needn't be a level. Weight in a distant band can pull a mark far out, and the centre too.", "The shares of the highest filled and the lowest empty state are means over any states that are degenerate with them. Those within 0.3 eV can differ, since a flatter band nearby can outweigh that state.", "The rest of the states lies in shells that aren't named, such as most elements' outer s, or in no orbital, as between the atoms. Most metals' empty p shells aren't projected on, so their neighbours' counts and shares take in part of that weight.", "These states are calculated without spin–orbit coupling, which would split Hg 5d.", "The remaining notes are on the crystal's structure and ground state.", "The gap in r²SCAN is typically 20 to 30% too narrow, by our tests."], "structure": {"cell": {"a": 12.07, "b": 10.631, "c": 9.317}, "sites": [["K", "4c", 0.0194, 0.25, 0.096], ["K", "8d", 0.1985, 0.502, 0.4401], ["Hg", "4c", 0.0928, 0.25, 0.6871], ["N", "4c", 0.2511, 0.25, 0.2399], ["N", "4c", 0.3409, 0.25, 0.6631], ["N", "4c", 0.4639, 0.25, 0.084], ["N", "8d", 0.0386, -0.0005, 0.7987], ["O", "4c", 0.0679, 0.25, 0.4232], ["O", "4c", 0.2977, 0.25, 0.3597], ["O", "4c", 0.4146, 0.25, 0.9669], ["O", "8d", 0.025, 0.0265, 0.67], ["O", "8d", 0.0798, 0.085, 0.8745], ["O", "8d", 0.2138, 0.6506, 0.1704], ["O", "8d", 0.2261, 0.1477, 0.1811]], "relaxed_in": "r²SCAN", "starting_structure": "a measured one from the Crystallography Open Database"}, "values": {"filled_shells": {"K 3p": {"electrons_per_atom": 6.0, "centre_eV": -12.11, "lower_mark_eV": -12.3, "upper_mark_eV": -11.7}, "Hg 5d": {"electrons_per_atom": 10.0, "centre_eV": -4.87, "lower_mark_eV": -6.5, "upper_mark_eV": -4.2}, "N 2p": {"electrons_per_atom": 2.3, "centre_eV": -6.53, "lower_mark_eV": -8.1, "upper_mark_eV": -1.5}, "O 2p": {"electrons_per_atom": 4.5, "centre_eV": -3.98, "lower_mark_eV": -8.6, "upper_mark_eV": -0.8}}, "shares_within_0.3_eV_of_the_valence_band_top_percent": {"O 2p": 60, "N 2p": 20, "Hg 5d": 3, "the rest": 17}, "shares_within_0.3_eV_of_the_conduction_band_bottom_percent": {"N 2p": 49, "O 2p": 45, "the rest": 6}, "shares_of_the_highest_filled_state_percent": {"O 2p": 60, "N 2p": 20, "Hg 5d": 3, "the rest": 16}, "shares_of_the_lowest_empty_state_percent": {"N 2p": 50, "O 2p": 45, "the rest": 5}}, "ground_state": {"method": "r²SCAN", "program": "our DFT code", "energy_above_hull_meV_per_atom": 107, "magnetic_order": "none"}, "notes_on_the_results": {"notes": ["The highest energy at which K 3p holds most of the states is −11.83 eV, and the next band begins 0.75 eV above that."]}, "run_times": {"this_property": ["Our DFT code, r²SCAN single point with density of states (80 atoms, 3×3×3 k-mesh, 180-point k-mesh for the density of states): 8.5 min on 16 vCPUs (Intel Xeon)."]}}